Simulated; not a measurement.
{"film": "amorphous Ga–Zn oxide (Ga:Zn = 1:1)", "defect": "an oxygen vacancy", "method": "Plane-wave PAW DFT in VASP 6.6.1, with the potentials In_d, Ga_d_GW, Zn, O and H, at 450 eV, in a periodic amorphous cell of about 72 metal atoms, made self-consistent at the one k-point (¼, ¼, ¼). Each run begins with a rough one in PBEsol, which in a charged cell gives a BRMIX warning, as it starts from neutral atoms. Every run is a single point at a structure that r²SCAN relaxed in our DFT code, in a cell that a learned potential had quenched. A defect's structure is a minimum from a search about one site. It needn't be the lowest there, nor its charge the stable one. The cell has one defect for about 100 O, and a uniform background cancels any charge. Its O are matched to the perfect film's by the least movement, which also names any vacant site, and a distance from the defect is from the nearest of that site and its H. r²SCAN and LAK are meta-GGAs, and HSE06 is a screened hybrid. A shift is a core electron's binding energy, as XPS sees it, less its element's mean in the perfect cell. An initial-state shift has no hole, and is that of the depth of r²SCAN's 1s level, for the metals too. A shift with the hole comes from the cost in total energy of taking an electron from one atom's O 1s, In 3d, Ga 2p or Zn 2p shell and out of the cell, while the valence electrons relax, without spin, and the atoms and the other core electrons are held. That cost less the 1s level's depth is set against its mean over eight O, or two atoms of that metal, drawn at random from the perfect cell, and the difference is added to the initial-state shift. A defect's cell is aligned with the perfect one on the levels of the half of the atoms that lie furthest from the defect. The atoms described are any hydroxyl's O, the nearest metal to any H on metal and, where electrons are trapped, the nearby metal or pair of metals whose spheres gain most s electrons in r²SCAN. Beside an H, those must also match the metals that hold the electrons in our DFT code. If that leaves no O or no metal, the most changed one is added, which is that within 4 Å whose 1s level the defect moves most, up or down. In, Ga and Zn count as bonded to O within 2.65, 2.35 and 2.5 Å, and to H within 2.45, 2.2 and 2.25, and H to O within 1.3.", "film's_making": "The film is modelled by 8 cubic, periodic and stoichiometric cells of 162 atoms, with no surface and no hydrogen of their own. A learned potential cooled each from a melt, at 10 K/ps from 1,900 to 700 K, at no pressure. r²SCAN relaxed the cells to zero pressure, though a cube keeps a shear stress of about 1 GPa, and aged them: it put a vacancy (neutral, and +2) or a proton at each O, or a hydride beside each metal atom, relaxed, undid that and relaxed again, and kept any form that was over 0.04 eV lower with no O–O or metal–metal bond. A wider search can still find lower ones. A sputtered or ALD film isn't made so, and its structure may differ.", "known_errors": "An initial-state shift can have the wrong sign beside a defect: in our first 450 or so defects, r²SCAN's hole added 0.4 to 1.0 eV at a hydroxyl, and took 0.3 to 1.0 eV from a metal with trapped electrons, 0.2 ± 0.1 from a hydride's metal and 0.1 ± 0.2 from an O beside a vacancy. Beside a charged defect that was alone, with no free carriers, the shifts would be roughly 0.2 eV higher for each positive charge and lower for each negative one, which can be 100% of them, and that isn't added. The few drawn atoms leave the zero of the shifts with a hole unsure by about 0.04 eV, or 8% of a shift of 0.5 eV. In five defects' cells, a cutoff of 600 eV or four k-points moved r²SCAN's shifts by at most 0.01 eV, or 2% of their mean size. Between gases, such shifts were within about 5% of those of PySCF with all electrons, though each metal had only two or three gases. No larger cell was tried, and no second code has repeated a film.", "lab_check": "Against hydroxyls' measured O 1s shifts in eight crystalline hydroxides and oxyhydroxides, r²SCAN's were 14% (0.16 eV) off on average, mostly too small, which passes our bar of 25%. LAK's and HSE06's were 12% off. In amorphous InGaZnO₄, ZnGa₂O₄ and ZnAl₂O₄, seven separations of O 1s from a metal's line, less the same in that metal's own oxide, were 92% (0.23 eV) off in r²SCAN, which misses that bar, though the sources themselves scatter by 0.1 to 0.3 eV. The shifts of metal–metal bonds in GaSe and InSe had the right sign and were 33% too small, but are too few for a test. No shift at a vacancy or a hydride was checked.", "series": "XPS shifts: oxygen vacancies in amorphous Ga–Zn oxide (Ga:Zn = 1:1)", "cell": {"name": "cell 4, site 106, from a later search", "atoms_with_no_defect": "Ga36 Zn36 O90", "side_Å": 12.64, "film's_density_g/cm³": 5.17}, "charge": "+2", "metals_about_the_vacant_site_in_the_perfect_film": "GaZn3", "atoms_within_4_Å_of_the_defect_or_described_below,_by_their_numbers_in_this_cell,_xyz_in_Å": "the vacant site: 0.00 0.00 0.00; O 122: -1.04 1.08 1.34; Ga 0: -1.91 -0.42 0.77; O 120: -0.87 -1.89 0.31; Zn 69: 1.07 -0.82 -2.39; Zn 39: 0.34 -2.06 1.81; O 73: 2.48 -0.87 -1.03; Zn 50: -0.90 2.77 0.24; O 95: 0.49 1.08 -2.79; O 128: 0.68 -0.56 3.06; O 155: -1.99 2.19 -1.22; Ga 3: -0.49 0.85 3.09; O 125: -3.30 -0.40 -0.35; O 106: 2.25 -2.11 1.50; Zn 58: -2.87 0.60 -1.90; Zn 38: 2.78 -0.26 2.11; O 149: 0.15 -2.54 -2.48; O 93: -1.73 -0.52 -3.24; O 103: 0.97 3.51 -0.81; O 74: -2.76 -1.21 2.32; Ga 8: 3.01 -2.39 -0.20; Ga 6: 1.50 2.57 -2.45; Ga 1: -1.82 -3.38 -0.29; O 105: 2.77 1.62 2.24", "about_this_form": ["The film doesn't go back once this defect is undone, so its changes include a lasting rearrangement."], "atoms": [{"line": "O 1s of atom 93", "is": "the most changed O within 4 Å", "neighbours_(and_how_many_O_each_metal_has)": "Ga at 1.89 Å (5 O), Ga at 1.91 Å (5 O), Zn at 2.09 Å (4 O), Zn at 2.32 Å (5 O)", "from_the_defect_Å": 3.71, "in_the_perfect_film": "Ga at 1.83 Å (5 O), Ga at 1.90 Å (5 O), Zn at 2.18 Å (6 O)", "moved_from_there_Å": 0.41, "initial-state_shift_in_r²SCAN_eV": 0.11, "of_which_the_change_from_the_perfect_film_eV": 0.59, "shift_with_the_hole_eV": {"r²SCAN": -0.02, "LAK": 0.0, "HSE06": 0.0}}, {"line": "Zn 2p of atom 58", "is": "the most changed metal within 4 Å", "neighbours": "O at 1.89, 1.94, 1.97 and 2.09 Å; nearest metal Zn at 2.90 Å", "from_the_defect_Å": 3.49, "in_the_perfect_film": "O at 1.89, 1.94, 1.96 and 2.01 Å; nearest metal Zn at 2.94 Å", "moved_from_there_Å": 0.84, "initial-state_shift_in_r²SCAN_eV": -0.17, "of_which_the_change_from_the_perfect_film_eV": 0.45, "shift_with_the_hole_eV": {"r²SCAN": -0.25, "LAK": -0.29, "HSE06": -0.28}}], "other_atoms_within_4_Å": {"columns": "the atom (and its neighbours), its distance from the defect in Å, its initial-state shift in r²SCAN, and the change in that from the perfect film, in eV", "rows": ["O 122 (Ga2Zn, was Ga3) 2.01 0.55 0.26", "Ga 0 (4 O, was 5 O) 2.10 0.21 0.30", "O 120 (Ga2Zn) 2.11 0.41 0.51", "Zn 69 (4 O, was 5 O) 2.75 -0.13 -0.16", "Zn 39 (4 O) 2.77 0.21 -0.06", "O 73 (GaZn2, was GaZn3) 2.82 -0.52 -0.47", "Zn 50 (4 O) 2.92 0.20 0.16", "O 95 (Ga2Zn, was Ga2Zn2) 3.03 -0.13 -0.33", "O 128 (GaZn3) 3.19 0.21 0.13", "O 155 (GaZn2) 3.20 -0.48 -0.01", "Ga 3 (4 O) 3.24 -0.04 0.14", "O 125 (GaZn2) 3.34 -0.26 0.35", "O 106 (Ga2Zn2) 3.44 0.59 0.13", "Zn 38 (5 O) 3.50 0.29 0.13", "O 149 (Ga2Zn) 3.55 0.09 0.01", "O 103 (Ga2Zn2, was Ga2Zn) 3.73 0.80 0.37", "O 74 (Ga3) 3.80 0.73 0.46", "Ga 8 (4 O) 3.85 -0.16 -0.18", "Ga 6 (4 O) 3.85 0.25 0.25", "Ga 1 (4 O) 3.86 0.36 -0.06", "O 105 (GaZn2) 3.91 -0.49 -0.41"]}, "initial-state_shifts_in_r²SCAN_of_the_cell's_89_O": {"mean_change_from_the_perfect_film_of_the_13_within_4_Å_eV": 0.12, "greatest_eV": {"here": 0.8, "at_the_same_sites_in_the_perfect_film": 1.13}, "number_over_+0.8_eV": {"here": 1, "at_the_same_sites_in_the_perfect_film": 2}}, "rough_addition_to_the_shifts_beside_the_defect_if_it_were_alone,_with_no_background_or_free_carriers,_as_a_point_charge_in_the_film's_calculated_static_permittivity_eV": 0.49, "mean_seconds_for_one_hole_on_16_vCPUs,_with_the_last_two_starting_from_r²SCAN's_orbitals": {"the start in PBEsol": 266, "r²SCAN": 326, "LAK": 420, "HSE06": 3048}, "run_times": ["r²SCAN ground state, with core levels and field gradients, in VASP, 2 runs (161 to 162 atoms): 352 to 666 s each on 16 vCPUs (AMD EPYC).", "single points with a core hole in r²SCAN, then LAK, then HSE06, in VASP, 2 runs (161 atoms): 3,669 to 4,454 s each on 16 vCPUs (AMD EPYC).", "LAK ground state, with core levels and field gradients, in VASP (161 atoms): 679 s on 16 vCPUs (AMD EPYC).", "HSE06 ground state, with core levels and field gradients, in VASP (161 atoms): 3,099 s on 16 vCPUs (AMD EPYC)."]}